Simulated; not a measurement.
{"formula": "ZrAu2", "space_group": "I4/mmm", "property": "surface energy and work function", "of": {"face": "(1 0 1)", "termination": "Au, with Zr at 1.10 Å beneath it as cut"}, "method": {"name": "r²SCAN on a slab", "program": "dft", "known_error": "In our r²SCAN tests on four faces of Fe and Ni, work functions were 0.25 to 1.0 eV too low, and Fe's mean surface energy matched measurement; other magnets' are untested."}, "notes": ["The slab was started in the crystal's magnetic order, and no other was tried at the face.", "The surface stress is rough: in our test on one face of a metal, it went from 0.8 to 1.9 N/m with the mesh and the thickness.", "The slab is bare and stoichiometric. A learned potential (PET-OMat) chose its cut and starting positions, from which r²SCAN relaxed it. A reconstruction may have been missed, and no other thickness was tried.", "The values leave out spin–orbit coupling."], "caution": "The crystal's structure or ground state is in some doubt; see the notes after the results.", "structure": {"cell": {"a": 3.572, "c": 8.819}, "sites": [["Zr", "2a", 0, 0, 0], ["Au", "4e", 0, 0, 0.3317]], "relaxed_in": "r²SCAN", "starting_structure": "a calculated one from the Materials Project", "slab": {"atoms": 24, "thickness_A": 13.2, "surface_cell": {"a": 3.57, "b": 9.52, "gamma": 90.0}}}, "values": {"surface_energy_J_per_m2": 1.8, "work_function_eV": 4.88, "tensile_surface_stress_averaged_over_directions_N_per_m": 1.3, "outer_atoms_move_out_from_slab_middle_A": {"Au": -0.05}}, "ground_state": {"method": "r²SCAN", "program": "dft", "energy_above_hull_meV_per_atom": 0, "magnetic_order": "antiferromagnetic", "kind_of_order_is_decided_in_this_method": false}, "notes_on_the_results": {"notes": ["The cut breaks 23.5 Zr–Au (2.93 Å), 17.7 Au–Au (2.91 to 2.97 Å) and 5.9 Zr–Zr (3.57 Å) bonds per nm², for the two new faces together.", "Another cut of this face gives 1.8 J/m², as the mean of its two sides.", "Another cut of this face gives 1.77 J/m², as the mean of its two sides.", "The remaining notes are on the crystal's structure and ground state.", "The magnetic order is undecided, since the lowest states are too close to rank with confidence. DFT often gives a metal weak moments that the real one lacks, so this one's may not be real."]}, "run_times": {"this_property": ["The learned potential PET-OMat, first guess at the structure, which DFT may not use (6 atoms): 9 s on 4 vCPUs (AMD EPYC).", "The learned potential PET-OMat, screening and relaxations of candidate slabs, 3 runs (at most 96 atoms): from 14 s (1 face) to 68 s (12 faces) on 16 vCPUs (Intel Xeon), summing to 1.8 min.", "r²SCAN relaxation in a fixed cell, 6 runs (spin-polarised, cell with vacuum): from 49 s (12 atoms, 121 k-points, 6 steps) to 10 min (48 atoms, 24 k-points, 6 steps) on 16 vCPUs (AMD EPYC), summing to 17 min.", "r²SCAN single point, 9 runs (spin-polarised): from 13 s (6 atoms, 2,048 k-points) to 7.8 min (48 atoms, 48 k-points, cell with vacuum) on 16 vCPUs (AMD EPYC), summing to 15 min.", "Together these used 8.9 vCPU-hours.", "These runs were for 5 cuts of its faces together."]}}